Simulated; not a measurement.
{"formula": "MgHgS2", "space_group": "Cm", "property": "surface energy and band edges", "of": {"face": "(3 1 -3)", "terminations": ["MgHgS2, with MgHgS2 at 2.04 Å beneath it as cut", "MgHgS2, with MgHgS2 at 2.04 Å beneath it as cut"]}, "method": {"name": "r²SCAN on a slab, with HSE06 for the band edges that are marked so", "program": "dft", "known_error": "In our tests on ten faces, ionisation energies were on average 0.4 eV off in HSE06 and 0.8 in r²SCAN, and up to 1.1 and 1.7 too low (MgO), and seven faces' affinities 0.3 and 0.4 eV off on average, and up to 0.9 and 1.2; the surface energy is untested."}, "notes": ["The cut breaks 4.2 Hg–S (2.56 to 2.57 Å) and 4.2 Mg–S (2.45 to 2.46 Å) bonds per nm², for the two new faces together.", "The slab's two sides end in the same planes, but their atoms may lie differently, so its energy and stress are their means, and any pair of numbers has one for each.", "The slab is bare and stoichiometric. A learned potential (PET-OMat) chose its cut and starting positions, from which r²SCAN relaxed it, with its middle held. A reconstruction may have been missed.", "The values leave out spin–orbit coupling.", "The remaining notes are on the crystal's structure and ground state.", "The gap in r²SCAN is typically 20 to 30% too narrow, by our tests."], "structure": {"cell": {"a": 15.081, "b": 4.116, "c": 7.058, "beta": 117.5}, "sites": [["Mg", "2a", 0, 0, 0], ["Mg", "2a", 0.255, 0, 0.5928], ["Hg", "2a", 0.5037, 0, 0.4975], ["Hg", "2a", 0.748, 0, 0.0805], ["S", "2a", 0.0712, 0, 0.3911], ["S", "2a", 0.313, 0, 0.3206], ["S", "2a", 0.5568, 0, 0.9], ["S", "2a", 0.8156, 0, 0.8062]], "relaxed_in": "r²SCAN", "starting_structure": "a calculated one from the Alexandria database", "slab": {"atoms": 64, "thickness_A": 16.3, "surface_cell": {"a": 9.75, "b": 9.78, "gamma": 86.5}}}, "values": {"mean_surface_energy_J_per_m2": 0.4, "ionisation_energy_eV": [6.1, 6.09], "electron_affinity_eV": [4.61, 4.61], "ionisation_energy_hse06_eV": [6.46, 6.46], "electron_affinity_hse06_eV": [4.41, 4.41], "mean_tensile_surface_stress_averaged_over_directions_N_per_m": 0.1, "outer_atoms_move_out_from_slab_middle_A": [{"S": {"least": 0.04, "greatest": 0.15}, "Hg": -0.33, "Mg": -0.5}, {"S": {"least": 0.05, "greatest": 0.17}, "Hg": -0.29, "Mg": -0.53}]}, "ground_state": {"method": "r²SCAN", "program": "dft", "energy_above_hull_meV_per_atom": 36, "magnetic_order": "none"}, "run_times": {"this_property": ["The learned potential PET-OMat, first guess at the structure, which DFT may not use (8 atoms): 10 s on 4 vCPUs (AMD EPYC).", "The learned potential PET-OMat, screening and relaxations of candidate slabs, 5 runs (at most 128 atoms): from 34 s (1 face) to 5.4 min (14 faces) on 16 vCPUs, summing to 9.2 min.", "r²SCAN relaxation in a fixed cell, 6 runs (cell with vacuum): from 26 s (40 atoms, 4 k-points, 6 steps) to 40 s (40 atoms, 6 k-points, 7 steps) on 16 vCPUs, summing to 3.2 min.", "r²SCAN single point, 16 runs: from 13 s (40 atoms, 6 k-points, cell with vacuum) to 2.7 min (48 atoms, 56 k-points, cell with vacuum) on 16 vCPUs, summing to 16 min.", "r²SCAN single point, 8 runs: from 9 s (8 atoms, 72 k-points) to 47 s (24 atoms, 10 k-points, cell with vacuum) on 4 vCPUs (Intel Xeon), summing to 4.1 min.", "r²SCAN single point with band energies, 3 runs (cell with vacuum): from 67 s (64 atoms, 6 k-points, bands at 17 k-points) to 86 s (64 atoms, 9 k-points, bands at 14 k-points) on 16 vCPUs, summing to 3.8 min.", "r²SCAN single point with band energies, 2 runs (8 atoms, bands at 1 k-point): 10 s (45 k-points) and 20 s (80 k-points) on 4 vCPUs (Intel Xeon).", "HSE06 single point, 4 runs: from 21 s (24 atoms, 3 k-points, cell with vacuum) to 54 s (40 atoms, 4 k-points, cell with vacuum) on 16 vCPUs, summing to 2.1 min.", "Together these used 9.3 vCPU-hours.", "These runs were for 6 cuts of its faces together."]}}